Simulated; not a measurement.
{"formula": "MoCr2Pd9", "space_group": "P4/mmm", "property": "electric field gradients and quadrupole couplings", "method": {"name": "r²SCAN", "program": "our DFT code", "known_error": "In our tests on 74 crystals, none a known magnet or with a U, 83 quadrupole couplings lay typically 10% from the measured ones, but small ones can be far off, and in four salts with nearly degenerate d orbitals Fe's Mössbauer splittings were mostly 1.6 to 3 times too large."}, "notes": ["The gradients are for atoms at rest. Vzz is the tensor's principal value of largest size. A coupling is the size of eQVzz/h, for the isotope's tabulated quadrupole moment Q (Stone, IAEA, INDC(NDS)-0833, 2021). A site's number counts its element's sites in the structure's order.", "The gradients are those of the magnetic state, whose order, uneven filling of the orbitals or slight distortion can give a site a gradient or an asymmetry that the structure's symmetry forbids. Where it makes a site's atoms differ, the largest is given. An NQR line leaves out the hyperfine field of that order, which would split it.", "The remaining notes are on the crystal's structure and ground state.", "r²SCAN puts the magnetic metals Cr, Fe and Co too low in energy beside many of their compounds, so one that has been made can seem unstable, most of all where that element is among its competing phases.", "r²SCAN can give a metal moments that are too large, or that the real one lacks, and can choose the wrong order."], "caution": "Some of these results are doubtful; see the notes after them.", "structure": {"cell": {"a": 3.895, "c": 11.756}, "sites": [["Mo", "1a", 0, 0, 0], ["Cr", "2g", 0, 0, 0.3382], ["Pd", "1c", 0.5, 0.5, 0], ["Pd", "2e", 0, 0.5, 0.5], ["Pd", "2h", 0.5, 0.5, 0.3314], ["Pd", "4i", 0, 0.5, 0.1628]], "relaxed_in": "r²SCAN", "starting_structure": "a calculated one from the Alexandria database"}, "values": {"sites": {"Mo": {"Vzz_1e21_V_per_m2": -0.5, "asymmetry": 0.0, "isotope": "95Mo", "quadrupole_coupling_size_MHz": 0.268, "highest_NQR_line_MHz": 0.08}, "Cr": {"Vzz_1e21_V_per_m2": -0.43, "asymmetry": 0.0, "Vzz_axis": "along c", "isotope": "53Cr", "quadrupole_coupling_size_MHz": 1.54, "highest_NQR_line_MHz": 0.772}, "Pd1": {"Vzz_1e21_V_per_m2": -7.13, "asymmetry": 0.0, "isotope": "105Pd", "quadrupole_coupling_size_MHz": 114, "highest_NQR_line_MHz": 34.1}, "Pd2": {"Vzz_1e21_V_per_m2": -4.7, "asymmetry": 0.32, "isotope": "105Pd", "quadrupole_coupling_size_MHz": 75.0, "highest_NQR_line_MHz": 22.1}, "Pd3": {"Vzz_1e21_V_per_m2": -4.73, "asymmetry": 0.0, "isotope": "105Pd", "quadrupole_coupling_size_MHz": 75.4, "highest_NQR_line_MHz": 22.6}, "Pd4": {"Vzz_1e21_V_per_m2": -5.92, "asymmetry": 0.05, "isotope": "105Pd", "quadrupole_coupling_size_MHz": 94.4, "highest_NQR_line_MHz": 28.3}}}, "ground_state": {"method": "r²SCAN", "program": "our DFT code", "energy_above_hull_meV_per_atom": 22, "magnetic_order": "antiferromagnetic"}, "notes_on_the_results": {"notes": ["At Cr, a coarser mesh of k-points changes the gradient by 18%.", "By Löwdin's projections, Cr's d orbitals hold 4.84 electrons, and dxy + dx²−y² − (dxz + dyz)/2 − dz² is −0.03, with z along the axis of Vzz. These counts move charge from anions to cations, so they compare only between sites with like neighbours, and to about 0.03 electron. A positive imbalance makes Vzz more positive, but uneven p orbitals, which aren't counted, often outweigh it.", "The gradient at Pd1, Pd2, Pd3 and Pd4 is what is left of large parts that cancel. In our repeats of gradients over 0.3 × 10²¹ V/m² that passed our other checks, our DFT code's and VASP's sizes differed by over a quarter at 3 of 36 sites of Pd and 12 of 55 of Pt.", "At Mo, Pd1, Pd2, Pd3 and Pd4, a coarser mesh of k-points may change the gradient by up to a quarter, or by 0.04 × 10²¹ V/m² where it is small."]}, "run_times": {"this_property": ["Our DFT code, r²SCAN single point with electric field gradients, 2 runs (24 atoms, spin-polarised): 57 s (243 k-points) and 1.7 min (512 k-points) on 16 vCPUs (AMD EPYC).", "Our DFT code, r²SCAN single point (24 atoms, 243 k-points, spin-polarised): 86 s on 16 vCPUs (AMD EPYC).", "Together these used 65 vCPU-minutes."]}}